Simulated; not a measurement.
{"formula": "Rb2GdInO4", "space_group": "P-3m1", "property": "relaxed structure and formation energy", "method": {"name": "r²SCAN", "program": "dft", "known_error": "On oxides and halides in our tests, it missed measured formation enthalpies by 0.07 eV per atom and volumes by 1% on average. Its competing phases and elements may have used any of our builds. Put on one zero, their energies agreed within 0.13 meV per atom in nine of ten, but about one magnetic run in fifty ended in another state."}, "notes": ["A learned potential took the relaxation's first steps, and DFT finished it. No distortion of lower symmetry was looked for, except any that an order of spins or orbitals brings, so the crystal may be unstable against one.", "The hull is built from a list of measured and predicted phases of these elements, in the same method. Most of those were relaxed by a learned potential and then loosely by DFT, which in a few left the potential's cell as it was.", "A label such as O1 counts that element's sites, in the structure's order.", "Our list of phases has no other structure of this formula, so none was compared.", "Its gap is called direct or indirect in the zone of the magnetic cell, which is twice as large as the crystal's primitive cell and folds its bands.", "The gap of an oxide of Zn, Cd, In or tetravalent Sn in r²SCAN is often half the real one.", "r²SCAN can choose the wrong magnetic order, or give one to a crystal that really has none."], "values": {"formation_energy_eV_per_atom": -2.283, "energy_above_hull_meV_per_atom": 17, "cohesive_energy_eV_per_atom": 4.69, "band_gap_eV": 2.45, "gap_is_direct": true, "least_direct_gap_eV": 2.45, "density_g_per_cm3": 6.34, "volume_Å3_per_atom": 16.59, "magnetic_order": "antiferromagnetic", "kind_of_order_is_decided_in_this_method": true, "net_moment_μB_per_formula_unit": 0.0, "dimensions_of_bonding": 3, "is_polar": false, "nearest_neighbours_Å": {"In–O": 2.27, "Gd–O": 2.32, "Rb–O": 2.86}, "neighbours": {"Rb": "6 O (3 at 2.86 and 3 at 2.90 Å) [RbO₆ trigonal prism]", "Gd": "6 O at 2.32 Å [GdO₆ octahedron, angles 84 to 96°]", "In": "6 O at 2.27 Å [InO₆ octahedron, angles 81 to 99°]", "O1": "3 In at 2.27 Å and 3 Rb at 2.86 Å", "O2": "3 Gd at 2.32 Å and 3 Rb at 2.90 Å"}, "shortest_distances_of_other_pairs_Å": {"Rb–Rb": 3.45, "Gd–Gd": 3.45, "In–In": 3.45, "Rb–In": 3.72, "Rb–Gd": 3.86}, "lowest_mixture_of_other_formulas": [{"formula": "RbGdO2", "space_group": "R-3m", "share_of_atoms": 0.5, "formation_energy_eV_per_atom": -2.863, "structure_is_from": "the Materials Project"}, {"formula": "RbInO2", "space_group": "R-3m", "share_of_atoms": 0.5, "formation_energy_eV_per_atom": -1.737, "structure_is_by_analogy": true}], "energy_above_that_mixture_meV_per_atom": 17}, "structure": {"cell": {"a": 3.448, "c": 12.891}, "sites": [["Rb", "2d", "1/3", "2/3", 0.2561], ["Gd", "1a", 0, 0, 0], ["In", "1b", 0, 0, 0.5], ["O", "2d", "1/3", "2/3", 0.5841], ["O", "2d", "1/3", "2/3", 0.9071]], "relaxed_in": "r²SCAN", "before_relaxation": {"source": "a calculated one from the Open Quantum Materials Database", "space_group": "P-3m1", "cell": {"a": 3.444, "c": 12.83}, "sites": [["Rb", "2d", "1/3", "2/3", 0.2555], ["Gd", "1a", 0, 0, 0], ["In", "1b", 0, 0, 0.5], ["O", "2d", "1/3", "2/3", 0.5865], ["O", "2d", "1/3", "2/3", 0.9067]]}}, "notes_on_the_results": {"notes": ["Through its 6 O, Gd shares edges with 6 Gd. Through its 6 O, In shares edges with 6 In. That count leaves out Rb.", "The formation energy is relative to bcc Rb, ferromagnetic hcp Gd, tetragonal In and O₂ molecules."]}, "run_times": {"relaxation_and_ground_state": ["The learned potential PET-OMat, first guess at the structure, which DFT may not use (8 atoms): 9 s on 4 vCPUs (AMD EPYC).", "r²SCAN single point, 8 runs (spin-polarised): from 11 s (8 atoms, 98 k-points) to 37 s (16 atoms, 48 k-points, light settings) on 4 vCPUs (Intel Xeon), summing to 3.0 min.", "r²SCAN single point, 3 runs (spin-polarised): from 23 s (32 atoms, 24 k-points, light settings) to 36 s (16 atoms, 288 k-points) on 16 vCPUs (Intel Xeon), summing to 90 s.", "r²SCAN relaxation (8 atoms, 98 k-points, spin-polarised, 5 steps): 24 s on 4 vCPUs (Intel Xeon).", "r²SCAN single point with band energies, 2 runs (16 atoms, 288 k-points, spin-polarised): 27 s (bands at 5 k-points) and 41 s (bands at 72 k-points) on 16 vCPUs (Intel Xeon).", "Together these used 57 vCPU-minutes."]}}